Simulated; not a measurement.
{"formula": "Ni5Rh2Zn", "space_group": "Fmmm", "property": "relaxed structure and formation energy", "method": {"name": "r²SCAN", "program": "dft", "known_error": "On magnetic metals in our tests, it missed measured formation enthalpies by 0.08 eV per atom and volumes by 2% on average. Its competing phases and elements may have used any of our builds. Put on one zero, their energies agreed within 0.13 meV per atom in nine of ten, but about one magnetic run in fifty ended in another state."}, "notes": ["A learned potential took the relaxation's first steps, and DFT finished it. No distortion of lower symmetry was looked for, except any that an order of spins or orbitals brings, so the crystal may be unstable against one.", "The hull is built from a list of measured and predicted phases of these elements, in the same method. Most of those were relaxed by a learned potential and then loosely by DFT, which in a few left the potential's cell as it was.", "In our tests the cohesive energies of 22 transition metals missed by 0.4 eV per atom on average, and a compound carries its elements' errors in proportion.", "The states at the Fermi level are averaged over about 0.1 eV.", "A label such as Ni1 counts that element's sites, in the structure's order.", "The formation energy is relative to ferromagnetic fcc Ni, fcc Rh and hcp Zn.", "Our list of phases has no other structure of this formula, so none was compared.", "The calculation leaves out spin–orbit coupling, which is strong on Rh, and can change or remove the moments, and with them the order and any gap.", "r²SCAN can give a metal moments that are too large, or that the real one lacks, and can choose the wrong order."], "values": {"formation_energy_eV_per_atom": -0.05, "energy_above_hull_meV_per_atom": 60, "cohesive_energy_eV_per_atom": 4.5, "band_gap_eV": 0.0, "states_at_fermi_level_per_eV_per_atom": 0.7, "unenhanced_sommerfeld_coefficient_mJ_per_K2_per_mol_of_atoms": 1.65, "density_g_per_cm3": 9.95, "volume_Å3_per_atom": 11.78, "magnetic_order": "ferromagnetic", "kind_of_order_is_decided_in_this_method": true, "net_moment_μB_per_formula_unit": 4.97, "dimensions_of_bonding": 3, "is_polar": false, "nearest_neighbours_Å": {"Ni–Rh": 2.49, "Ni–Ni": 2.5, "Ni–Zn": 2.54}, "neighbours": {"Ni1": "2 Rh at 2.49 Å, 8 Ni at 2.54 Å and 2 Zn at 2.58 Å [cuboctahedron]", "Ni2": "6 Ni (1 at 2.50, 2 at 2.54 and 3 at 2.58 Å), 4 Rh (2 at 2.53 and 2 at 2.59 Å) and 2 Zn at 2.54 Å [cuboctahedron]", "Rh": "9 Ni (1 at 2.49, 4 at 2.53 and 4 at 2.59 Å), 2 Rh at 2.58 Å and 1 Zn at 2.59 Å [cuboctahedron]", "Zn": "10 Ni (8 at 2.54 and 2 at 2.58 Å) and 2 Rh at 2.59 Å [cuboctahedron]"}, "lowest_mixture_of_other_formulas": [{"formula": "Ni4Rh", "space_group": "I4/m", "share_of_atoms": 0.625, "formation_energy_eV_per_atom": -0.002, "structure_is_from": "Alexandria"}, {"formula": "RhZn", "space_group": "Pm-3m", "share_of_atoms": 0.25, "formation_energy_eV_per_atom": -0.436, "structure_is_from": "the Materials Project"}, {"formula": "Ni", "share_of_atoms": 0.125}], "energy_above_that_mixture_meV_per_atom": 60}, "structure": {"cell": {"a": 5.157, "b": 7.193, "c": 10.162}, "sites": [["Ni", "4a", 0, 0, 0], ["Ni", "16j", 0.25, 0.25, 0.1232], ["Rh", "8i", 0, 0, 0.2447], ["Zn", "4b", 0, 0, 0.5]], "relaxed_in": "r²SCAN", "before_relaxation": {"source": "a calculated one from the Alexandria database", "space_group": "Fmmm", "cell": {"a": 5.219, "b": 7.255, "c": 10.295}, "sites": [["Ni", "4a", 0, 0, 0], ["Ni", "16j", 0.25, 0.25, 0.1232], ["Rh", "8i", 0, 0, 0.2447], ["Zn", "4b", 0, 0, 0.5]]}}, "run_times": {"relaxation_and_ground_state": ["The learned potential PET-OMat, first guess at the structure, which DFT may not use (8 atoms): 9 s on 4 vCPUs (AMD EPYC).", "r²SCAN single point, 9 runs (8 atoms): from 9 s (384 k-points, light settings) to 27 s (384 k-points, spin-polarised, light settings) on 4 vCPUs (AMD EPYC), summing to 2.8 min.", "r²SCAN single point, 23 runs (spin-polarised): from 9 s (16 atoms, 192 k-points, light settings) to 35 s (16 atoms, 480 k-points) on 16 vCPUs (AMD EPYC), summing to 7.1 min.", "r²SCAN relaxation, 5 runs (spin-polarised): from 14 s (8 atoms, 384 k-points, 5 steps) to 67 s (16 atoms, 480 k-points, 4 steps) on 16 vCPUs (AMD EPYC), summing to 3.1 min.", "r²SCAN single point with band energies (8 atoms, 1,024 k-points, bands at 408 k-points, spin-polarised): 28 s on 16 vCPUs (AMD EPYC).", "Together these used 3.0 vCPU-hours."]}}